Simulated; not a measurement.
{"formula": "Mn2Se3", "space_group": "R-3m", "property": "electric field gradients and quadrupole couplings", "method": {"name": "r²SCAN+rVV10", "program": "dft", "known_error": "In our tests on 74 crystals, none a known magnet or with a U, 83 quadrupole couplings lay typically 10% from the measured ones, but small ones can be far off, and in four salts with nearly degenerate d orbitals Fe's Mössbauer splittings were mostly 1.6 to 3 times too large."}, "notes": ["The gradients are for atoms at rest. Vzz is the tensor's principal value of largest size. A coupling is the size of eQVzz/h, for the isotope's tabulated quadrupole moment Q (Stone, IAEA, INDC(NDS)-0833, 2021). A site's number counts its element's sites in the structure's order.", "The gradients are those of the magnetic state, whose order, uneven filling of the orbitals or slight distortion can give a site a gradient or an asymmetry that the structure's symmetry forbids. Where it makes a site's atoms differ, the largest is given. An NQR line leaves out the hyperfine field of that order, which would split it.", "The remaining notes are on the crystal's structure and ground state.", "Without a U, r²SCAN+rVV10 can turn an insulating sulfide or selenide with moments into a metal, as r²SCAN did GaV₄S₈ in our tests, though most such metals had no gap in HSE06 either.", "r²SCAN+rVV10 can give a metal moments that are too large, or that the real one lacks, and can choose the wrong order.", "r²SCAN's large moments on Mn made several metals' volumes over 5% too large in our tests."], "caution": "Some of these results are doubtful; see the notes after them.", "structure": {"cell": {"a": 3.668, "c": 26.711}, "sites": [["Mn", "6c", 0, 0, 0.3953], ["Se", "3a", 0, 0, 0], ["Se", "6c", 0, 0, 0.2221]], "relaxed_in": "r²SCAN+rVV10", "starting_structure": "a calculated one from the Alexandria database"}, "values": {"sites": {"Mn": {"Vzz_1e21_V_per_m2": 1.05, "asymmetry": 0.0, "Vzz_axis": "along c", "isotope": "55Mn", "quadrupole_coupling_size_MHz": 8.34, "highest_NQR_line_MHz": 2.5}, "Se1": {"Vzz_1e21_V_per_m2": 8.66, "asymmetry": 0.0}, "Se2": {"Vzz_1e21_V_per_m2": -5.59, "asymmetry": 0.0}}}, "ground_state": {"method": "r²SCAN+rVV10", "program": "dft", "energy_above_hull_meV_per_atom": 34, "magnetic_order": "ferromagnetic"}, "notes_on_the_results": {"notes": ["By Löwdin's projections, Mn's d orbitals hold 5.37 electrons, and dxy + dx²−y² − (dxz + dyz)/2 − dz² is +0.01, with z along the axis of Vzz. These counts move charge from anions to cations, so they compare only between sites with like neighbours, and to about 0.03 electron. A positive imbalance makes Vzz more positive, but uneven p orbitals, which aren't counted, often outweigh it.", "At Se1 and Se2, a coarser mesh of k-points may change the gradient by up to a quarter, or by 0.04 × 10²¹ V/m² where it is small.", "The remaining notes are on the crystal's structure and ground state.", "Another structure of this formula, one from Alexandria in space group C2/m, lies 28 meV per atom below the crystal.", "The Mn ions lie on a symmetry axis and, by a rough count from the net moment, may have their d level partly filled, and no run started from a Jahn–Teller distortion that alternates from ion to ion. So r²SCAN+rVV10 could have missed a gap that needs such a distortion, or an order of the orbitals or charges."]}, "run_times": {"this_property": ["r²SCAN+rVV10 single point with electric field gradients, 2 runs (5 atoms, spin-polarised): 38 s (2,700 k-points) and 44 s (4,624 k-points) on 16 vCPUs.", "r²SCAN+rVV10 single point (5 atoms, 968 k-points, spin-polarised): 1.8 min on 4 vCPUs (Intel Xeon).", "Together these used 29 vCPU-minutes."]}}